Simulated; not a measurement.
{"formula": "Ba4Ag2Mn2O2(AsO3)(AsO4)3", "space_group": "P1", "property": "electric field gradients and quadrupole couplings", "method": {"name": "r²SCAN+U (U = 1.7 eV on Mn)", "program": "dft", "known_error": "In our tests on 74 crystals, none a known magnet or with a U, 83 quadrupole couplings lay typically 10% from the measured ones, but small ones can be far off, and in four salts with nearly degenerate d orbitals Fe's Mössbauer splittings were mostly 1.6 to 3 times too large."}, "notes": ["The gradients are for atoms at rest. Vzz is the tensor's principal value of largest size. A coupling is the size of eQVzz/h, for the isotope's tabulated quadrupole moment Q (Stone, IAEA, INDC(NDS)-0833, 2021). A site's number counts its element's sites in the structure's order.", "The gradients are those of the magnetic state, whose order, uneven filling of the orbitals or slight distortion can give a site a gradient or an asymmetry that the structure's symmetry forbids. Where it makes a site's atoms differ, the largest is given. An NQR line leaves out the hyperfine field of that order, which would split it.", "The remaining notes are on the crystal's structure and ground state.", "In our tests on oxides, the gap in r²SCAN with a U missed measured ones by 0.5 eV on average, and was about as often too wide as too narrow.", "r²SCAN+U can choose the wrong magnetic order, or give one to a crystal that really has none."], "caution": "Some of these results are doubtful; see the notes after them.", "structure": {"cell": {"a": 5.875, "b": 8.748, "c": 9.558, "alpha": 63.96, "beta": 90.03, "gamma": 90.14}, "sites": [["Ag", "1a", 0, 0, 0], ["Ag", "1a", 0.5252, 0.6663, 1.0021], ["Ba", "1a", 0.5455, 0.0705, 0.7359], ["Ba", "1a", 0.5332, 0.6147, 0.594], ["Ba", "1a", 0.9908, 0.0513, 0.3957], ["Ba", "1a", 1.0261, 0.5991, 0.2656], ["Mn", "1a", 0.2552, 0.3377, -0.002], ["Mn", "1a", 0.7586, 0.338, 0.9987], ["As", "1a", 0.0244, 0.7475, 0.8083], ["As", "1a", 0.5035, 0.3182, 0.3269], ["As", "1a", 0.4904, 0.9301, 0.1928], ["As", "1a", 1.0175, 0.3401, 0.679], ["O", "1a", -0.0925, 0.7892, 0.9587], ["O", "1a", 0.2558, 0.2934, 0.7916], ["O", "1a", 0.2667, 0.3639, 0.2125], ["O", "1a", 0.2803, 0.8548, 0.3254], ["O", "1a", 0.503, 0.1088, 0.4493], ["O", "1a", 0.5062, 0.48, 0.914], ["O", "1a", 0.4976, 0.4396, 0.4236], ["O", "1a", 0.5069, 0.1489, 0.1005], ["O", "1a", 0.4202, 0.8771, 0.0464], ["O", "1a", 0.7373, 0.8475, 0.2834], ["O", "1a", 0.7448, 0.3657, 0.2162], ["O", "1a", 0.774, 0.303, 0.7883], ["O", "1a", 0.7961, 0.8121, 0.6808], ["O", "1a", 1.004, 0.5192, 0.9073], ["O", "1a", 1.0068, 0.1923, 0.0808], ["O", "1a", 1.0189, 0.5482, 0.5555], ["O", "1a", 1.002, 0.2113, 0.5897]], "relaxed_in": "r²SCAN+U (U = 1.7 eV on Mn)", "starting_structure": "a calculated one from the Materials Project"}, "values": {"sites": {"Ag1": {"Vzz_1e21_V_per_m2": -19.2, "asymmetry": 0.26}, "Ag2": {"Vzz_1e21_V_per_m2": -16.6, "asymmetry": 0.92}, "Ba1": {"Vzz_1e21_V_per_m2": -13.9, "asymmetry": 0.46, "isotope": "137Ba", "quadrupole_coupling_size_MHz": 79.1, "highest_NQR_line_MHz": 40.9}, "Ba2": {"Vzz_1e21_V_per_m2": 11.0, "asymmetry": 0.96, "isotope": "137Ba", "quadrupole_coupling_size_MHz": 62.9, "highest_NQR_line_MHz": 36.0}, "Ba3": {"Vzz_1e21_V_per_m2": -9.55, "asymmetry": 0.73, "isotope": "137Ba", "quadrupole_coupling_size_MHz": 54.5, "highest_NQR_line_MHz": 29.6}, "Ba4": {"Vzz_1e21_V_per_m2": -13.7, "asymmetry": 0.89, "isotope": "137Ba", "quadrupole_coupling_size_MHz": 78.0, "highest_NQR_line_MHz": 43.9}, "Mn1": {"Vzz_1e21_V_per_m2": 1.04, "asymmetry": 0.34, "isotope": "55Mn", "quadrupole_coupling_size_MHz": 8.29, "highest_NQR_line_MHz": 2.43}, "Mn2": {"Vzz_1e21_V_per_m2": 1.17, "asymmetry": 0.57, "isotope": "55Mn", "quadrupole_coupling_size_MHz": 9.33, "highest_NQR_line_MHz": 2.65}, "As1": {"Vzz_1e21_V_per_m2": -24.1, "asymmetry": 0.37, "Vzz_axis": "at 53° to its shortest bond (to O)", "isotope": "75As", "quadrupole_coupling_size_MHz": 181, "highest_NQR_line_MHz": 92.7}, "As2": {"Vzz_1e21_V_per_m2": -2.7, "asymmetry": 0.81, "Vzz_axis": "at 28° to its shortest bond (to O)", "isotope": "75As", "quadrupole_coupling_size_MHz": 20.3, "highest_NQR_line_MHz": 11.2}, "As3": {"Vzz_1e21_V_per_m2": 5.74, "asymmetry": 0.43, "Vzz_axis": "along b", "isotope": "75As", "quadrupole_coupling_size_MHz": 43.2, "highest_NQR_line_MHz": 22.2}, "As4": {"Vzz_1e21_V_per_m2": -3.88, "asymmetry": 0.89, "Vzz_axis": "at 24° to its shortest bond (to O)", "isotope": "75As", "quadrupole_coupling_size_MHz": 29.2, "highest_NQR_line_MHz": 16.4}, "O1": {"Vzz_1e21_V_per_m2": 8.69, "asymmetry": 0.85, "isotope": "17O", "quadrupole_coupling_size_MHz": 5.38, "highest_NQR_line_MHz": 1.46}, "O2": {"Vzz_1e21_V_per_m2": 11.6, "asymmetry": 0.24, "isotope": "17O", "quadrupole_coupling_size_MHz": 7.15, "highest_NQR_line_MHz": 2.12}, "O3": {"Vzz_1e21_V_per_m2": 11.5, "asymmetry": 0.18, "isotope": "17O", "quadrupole_coupling_size_MHz": 7.13, "highest_NQR_line_MHz": 2.13}, "O4": {"Vzz_1e21_V_per_m2": 12.6, "asymmetry": 0.09, "isotope": "17O", "quadrupole_coupling_size_MHz": 7.81, "highest_NQR_line_MHz": 2.34}, "O5": {"Vzz_1e21_V_per_m2": 12.3, "asymmetry": 0.15, "isotope": "17O", "quadrupole_coupling_size_MHz": 7.62, "highest_NQR_line_MHz": 2.28}, "O6": {"Vzz_1e21_V_per_m2": -4.75, "asymmetry": 0.32, "isotope": "17O", "quadrupole_coupling_size_MHz": 2.94, "highest_NQR_line_MHz": 0.864}, "O7": {"Vzz_1e21_V_per_m2": 12.0, "asymmetry": 0.06, "isotope": "17O", "quadrupole_coupling_size_MHz": 7.43, "highest_NQR_line_MHz": 2.23}, "O8": {"Vzz_1e21_V_per_m2": 12.9, "asymmetry": 0.44, "isotope": "17O", "quadrupole_coupling_size_MHz": 8.01, "highest_NQR_line_MHz": 2.32}, "O9": {"Vzz_1e21_V_per_m2": 12.0, "asymmetry": 0.4, "isotope": "17O", "quadrupole_coupling_size_MHz": 7.4, "highest_NQR_line_MHz": 2.16}, "O10": {"Vzz_1e21_V_per_m2": 12.6, "asymmetry": 0.08, "isotope": "17O", "quadrupole_coupling_size_MHz": 7.79, "highest_NQR_line_MHz": 2.34}, "O11": {"Vzz_1e21_V_per_m2": 11.4, "asymmetry": 0.15, "isotope": "17O", "quadrupole_coupling_size_MHz": 7.08, "highest_NQR_line_MHz": 2.11}, "O12": {"Vzz_1e21_V_per_m2": 11.3, "asymmetry": 0.19, "isotope": "17O", "quadrupole_coupling_size_MHz": 6.97, "highest_NQR_line_MHz": 2.08}, "O13": {"Vzz_1e21_V_per_m2": 9.51, "asymmetry": 0.08, "isotope": "17O", "quadrupole_coupling_size_MHz": 5.89, "highest_NQR_line_MHz": 1.76}, "O14": {"Vzz_1e21_V_per_m2": 10.1, "asymmetry": 0.63, "isotope": "17O", "quadrupole_coupling_size_MHz": 6.23, "highest_NQR_line_MHz": 1.75}, "O15": {"Vzz_1e21_V_per_m2": -5.4, "asymmetry": 0.07, "isotope": "17O", "quadrupole_coupling_size_MHz": 3.34, "highest_NQR_line_MHz": 1.0}, "O16": {"Vzz_1e21_V_per_m2": 12.2, "asymmetry": 0.15, "isotope": "17O", "quadrupole_coupling_size_MHz": 7.57, "highest_NQR_line_MHz": 2.26}, "O17": {"Vzz_1e21_V_per_m2": 12.1, "asymmetry": 0.03, "isotope": "17O", "quadrupole_coupling_size_MHz": 7.52, "highest_NQR_line_MHz": 2.26}}}, "ground_state": {"method": "r²SCAN+U", "program": "dft", "energy_above_hull_meV_per_atom": 47, "magnetic_order": "ferromagnetic", "kind_of_order_is_decided_in_this_method": false}, "notes_on_the_results": {"notes": ["By Löwdin's projections, As1's p orbital along the axis of Vzz holds 1.04 electrons, and the two across it 0.62 each on average; As3's p orbital along the axis of Vzz holds 0.67 electrons, and the two across it 0.68 each on average; As4's p orbital along the axis of Vzz holds 0.68 electrons, and the two across it 0.68 each on average. These counts move charge from anions to cations, so they compare only between sites with like neighbours, and to about 0.03 electron. In our tests such counts followed large changes of a gradient, but not always those of about 10%.", "Where the asymmetry is near 1, Vzz's sign and axis say little.", "The remaining notes are on the crystal's structure and ground state.", "The crystal's relaxation moved far from the starting structure.", "The magnetic order is undecided, since the lowest states are too close to rank with confidence.", "The gap depends on the order: in r²SCAN+U and on the same k-points, another state, with opposed spins and no net moment, has a gap that is 0.07 eV wider.", "The electrons with a U may settle in several states, and this is the lowest that a search found in this cell."]}, "run_times": {"this_property": ["r²SCAN+U single point with electric field gradients (29 atoms, 96 k-points, spin-polarised): 1.9 min on 16 vCPUs (AMD EPYC).", "r²SCAN+U single point (29 atoms, 96 k-points, spin-polarised): 2.8 min on 16 vCPUs (AMD EPYC).", "Together these used 75 vCPU-minutes."]}}